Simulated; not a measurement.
{"formula": "LiPbGaF6", "space_group": "P312", "property": "electric field gradients and quadrupole couplings", "method": {"name": "r²SCAN", "program": "dft", "known_error": "In our tests on 74 crystals, 83 quadrupole couplings of various elements lay typically 10% from the measured ones, and within 25% four times in five, though small ones can be far off."}, "notes": ["The gradients are for atoms at rest. Vzz is the tensor's principal value of largest size. A coupling is the size of eQVzz/h, for the isotope's tabulated quadrupole moment Q (Stone, IAEA, INDC(NDS)-0833, 2021).", "Spin–orbit coupling is left out, which can move the gradients at and beside Pb. In our tests it moved some heavy elements' by next to nothing, and Bi's in Bi₂Se₃ by over half.", "We haven't compared a gradient at Pb with measurement, so the known error doesn't cover it.", "The remaining notes are on the crystal's structure and ground state.", "Without spin–orbit coupling, the gap in r²SCAN of a halide of Tl or Pb is typically about 10% too narrow.", "With spin–orbit coupling a gap in r²SCAN is usually too narrow, so it needn't be nearer the real one than the gap without."], "structure": {"cell": {"a": 5.169, "c": 5.252}, "sites": [["Li", "1a", 0, 0, 0], ["Pb", "1d", "1/3", "2/3", 0.5], ["Ga", "1e", "2/3", "1/3", 0], ["F", "6l", 0.3507, 0.0481, 0.7949]], "relaxed_in": "r²SCAN", "starting_structure": "a calculated one from the Alexandria database"}, "values": {"sites": {"Li": {"Vzz_1e21_V_per_m2": -0.012, "asymmetry": 0.0, "isotope": "7Li", "quadrupole_coupling_size_MHz": 0.011, "highest_NQR_line_MHz": 0.006}, "Pb": {"Vzz_1e21_V_per_m2": -7.72, "asymmetry": 0.0}, "Ga": {"Vzz_1e21_V_per_m2": 0.26, "asymmetry": 0.0, "Vzz_axis": "along c", "isotope": "69Ga", "quadrupole_coupling_size_MHz": 1.08, "highest_NQR_line_MHz": 0.541}, "F": {"Vzz_1e21_V_per_m2": 8.35, "asymmetry": 0.37}}}, "ground_state": {"method": "r²SCAN", "program": "dft", "energy_above_hull_meV_per_atom": 0, "magnetic_order": "none"}, "notes_on_the_results": {"notes": ["By Löwdin's projections, Ga's p orbital along the axis of Vzz holds 0.37 electrons, and the two across it 0.38 each on average. These counts move charge from anions to cations, so they compare only between sites with like neighbours, and to about 0.03 electron. In our tests an imbalance of under 0.2 electron followed the gradient poorly."]}, "run_times": {"this_property": ["r²SCAN single point with electric field gradients (9 atoms, 7×7×7 k-mesh): 10 s on 4 vCPUs (AMD EPYC).", "r²SCAN single point (9 atoms, 7×7×7 k-mesh): 9 s on 4 vCPUs (AMD EPYC).", "Together these used 76 vCPU-seconds."]}}